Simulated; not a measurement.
{"formula": "Zr2IrGa2", "space_group": "P4/mbm", "property": "Bader charges", "method": {"name": "r²SCAN, with Bader's analysis of the density", "program": "our DFT code", "known_error": "In our tests on over 100 crystals, our DFT code's and VASP's mean charges of an element differed by 0.01 e in the median, and by about 0.3 e at most, in perchlorates, where our DFT code's match a calculation with all the electrons."}, "notes": ["A Bader charge is not an oxidation state: in a salt it's usually smaller, and in an alloy it also counts how the atoms share the space.", "Our own script averages the atoms' charges, and gives any maximum of the density on a bond between two like atoms of a non-metal or metalloid to those atoms.", "Electrons between the atoms, as in an electride, count as an atom's unless the density has a maximum there.", "The values leave out spin–orbit coupling."], "values": {"mean_charges_e": {"Zr": 1.52, "Ir": -1.6, "Ga": -0.72}, "mean_basin_volumes_Å3": {"Zr": 14.5, "Ir": 25.1, "Ga": 16.7}}, "structure": {"cell": {"a": 6.588, "c": 4.033}, "sites": [["Zr", "4g", 0.1733, 0.6733, 0], ["Ir", "2b", 0, 0, 0.5], ["Ga", "4h", 0.3671, 0.8671, 0.5]], "relaxed_in": "r²SCAN", "starting_structure": "a calculated one from the Alexandria database"}, "ground_state": {"method": "r²SCAN", "program": "our DFT code", "energy_above_hull_meV_per_atom": 36, "magnetic_order": "none"}, "notes_on_the_results": {"notes": ["The remaining notes are on the crystal's structure and ground state.", "Another structure of this formula, one from Alexandria in space group P4/mnc, lies 19 meV per atom below the crystal."]}, "run_times": {"this_property": ["Our DFT code, r²SCAN single point with Bader charges (10 atoms, 504 k-points): 38 s on 4 vCPUs (Intel Xeon)."]}}